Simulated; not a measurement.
{"formula": "VFe5", "space_group": "P4/mmm", "property": "pair of antisites", "of": {"defect": "Fe and V on each other's sites", "charge": 0}, "method": {"name": "r²SCAN supercell, relaxed in a fixed cell", "program": "dft", "known_error": "It wasn't checked against measurement; in our tests larger cells changed it by up to 0.52 eV, and may change it by more where the two atoms aren't neighbours or leave their sites."}, "notes": ["Two nearby atoms of unlike elements, from among Fe and V, were exchanged in a ferrimagnetic supercell of 72 atoms that repeats every 10.3 Å, and all atoms were relaxed in the fixed cell.", "An element's sites are numbered in the order in which the structure lists them.", "The remaining notes are on the crystal's structure and ground state.", "r²SCAN puts the magnetic metals Cr, Fe and Co too low in energy beside many of their compounds, so one that has been made can seem unstable, most of all where that element is among its competing phases.", "r²SCAN can give a metal moments that are too large, or that the real one lacks, and can choose the wrong order."], "values": {"energy_to_exchange_two_nearby_atoms_eV": -0.34}, "structure": {"cell": {"a": 2.906, "c": 8.483}, "sites": [["V", "1a", 0, 0, 0], ["Fe", "1d", 0.5, 0.5, 0.5], ["Fe", "2g", 0, 0, 0.3352], ["Fe", "2h", 0.5, 0.5, 0.1691]], "relaxed_in": "r²SCAN", "starting_structure": "a calculated one from the Alexandria database"}, "ground_state": {"method": "r²SCAN", "program": "dft", "energy_above_hull_meV_per_atom": 25, "magnetic_order": "ferrimagnetic"}, "notes_on_the_results": {"notes": ["The cheapest pair is Fe1–V (4.71 Å), whose exchange takes −0.34 eV. Since that is below zero, the crystal is lower with some atoms exchanged than in this order.", "The mean distance to the atoms that were nearest to each site goes from 2.49 to 2.50 Å with V on Fe1's site (8 Fe) and from 2.51 to 2.49 Å with Fe on V's site (8 Fe).", "The exchanged atoms' moments: V −1.9 μB, against −1.5 on its own site; Fe +2.6 μB, against +2.7 on its own site. Each is counted in a sphere whose size follows the atom's shortest bond, so part of a change can come from that. It changes the crystal's net moment by −1.19 μB.", "A learned potential (PET-OMat) gave DFT its first guesses, and found no other low minimum by pushing the atoms around this pair, leaving aside any in which it goes back. Also relaxed: Fe2–V (2.84 Å), 0.07 eV higher; Fe3–V (2.51 Å), 0.80 eV higher. Part of that comparison is only on the relaxation's coarser k-points."]}, "run_times": {"this_property": ["The learned potential PET-OMat, relaxations of a supercell with an antisite pair (72 atoms, 3 defect positions): 22 s on 16 vCPUs (Intel Xeon).", "r²SCAN relaxation in a fixed cell, 4 runs (72 atoms, 24 k-points, spin-polarised, 4 steps): 2.5 to 4.8 min each on 16 vCPUs (AMD EPYC), summing to 15 min.", "r²SCAN single point, 8 runs (spin-polarised): from 80 s (6 atoms, 2,304 k-points) to 10 min (72 atoms, 192 k-points) on 16 vCPUs (AMD EPYC), summing to 31 min.", "r²SCAN single point (6 atoms, 288 k-points, spin-polarised): 11 s on 4 vCPUs (AMD EPYC).", "r²SCAN single point (72 atoms, 192 k-points, spin-polarised): 8.2 min on 32 vCPUs (AMD EPYC).", "Together these used 17 vCPU-hours.", "Its runs, timed or not, include those on the perfect crystal."]}}